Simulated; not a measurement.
{"formula": "K3SmTm2S6", "space_group": "C2/m", "property": "band gap", "method": {"name": "HSE06, without phonons or spin–orbit coupling", "program": "our DFT code", "known_error": "In our tests on six semiconductors with 4f electrons in the core, HSE06's gap was narrower than the measured one, mostly an edge of absorption, by 0.35 eV on average and by up to 0.6."}, "notes": ["HSE06's band edges were sought on its k-mesh, at points where the ground state's bands lie at or near their edges, and where its own levels pointed to a narrower gap. So a place that symmetry doesn't fix is usually taken from those bands, and is only rough.", "Real 4f levels can lie within the gap, and absorb light below it.", "Coordinates of k are in the reciprocal axes of the conventional cell.", "The remaining notes are on the crystal's structure and ground state.", "Sm and Tm are calculated as trivalent, with their 4f electrons held in the core, so those moments and levels are left out. Their PAW files are pslibrary's, regenerated with an added f projector that was set by agreement with VASP.", "Sm's empty 4f level may really lie below the conduction band, and narrow the gap. Tm's empty 4f level may really lie below the conduction band, and narrow the gap."], "structure": {"cell": {"a": 6.945, "b": 12.028, "c": 7.627, "beta": 107.69}, "sites": [["K", "2a", 0, 0, 0], ["K", "4g", 0, 0.3349, 0], ["Sm", "2d", 0, 0.5, 0.5], ["Tm", "4h", 0, 0.1669, 0.5], ["S", "4i", 0.2256, 0, 0.7033], ["S", "8j", 0.2391, 0.3289, 0.7038]], "relaxed_in": "r²SCAN+rVV10", "starting_structure": "a calculated one from the Alexandria database"}, "values": {"band_gap_eV": 3.22, "gap_type": "indirect", "valence_top_at": "Γ", "conduction_bottom_at": "zone-boundary point k = (0, 1, 0)", "least_direct_gap_eV": 3.65, "least_direct_gap_at": "near k = (0, 0.89, 0)"}, "ground_state": {"method": "r²SCAN+rVV10", "program": "our DFT code", "energy_above_hull_meV_per_atom": 4, "band_gap_eV": 2.63, "magnetic_order_without_4f_moments": "none"}, "run_times": {"this_property": ["Our DFT code, HSE06 single point with band energies (12 atoms, 36 k-points, bands at 4 k-points): 4.0 min on 16 vCPUs (Intel Xeon)."]}}